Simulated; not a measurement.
{"formula": "C8H3B2Br4MnO3", "space_group": "P-1", "property": "spin–orbit splittings at the band edges", "method": {"name": "r²SCAN with spin–orbit coupling", "program": "dft", "known_error": "In our tests on 11 semiconductors with no atom heavier than tellurium, r²SCAN's split-off energies were typically 5% under the measured ones (in Carrier and Wei, arXiv:cond-mat/0403409), while its gaps are usually too narrow, and its spin splittings have had only one test against measurement (Sakano et al., arXiv:1205.3005)."}, "notes": ["The bands, and so the gap, were made self-consistent with spin–orbit coupling, with no atom moved.", "The crystal has an inversion, which with time reversal keeps every level twofold, so no band's spins are split.", "Coordinates of k are in the reciprocal axes of the conventional cell.", "The remaining notes are on the crystal's structure and ground state.", "In a crystal of molecules, the gap in r²SCAN+rVV10 was typically 35 to 45% narrower than by G₀W₀ in our tests."], "values": {"r²SCAN_gap_without_the_coupling_eV": 2.99, "r²SCAN_gap_with_the_coupling_eV": 2.98, "valence_top_at": "zone-boundary point k = (0, 0.5, 0)", "conduction_bottom_at": "zone-boundary point k = (0.5, 0, 0)", "valence_spin_splitting_meV": 0, "valence_spin_splitting_coefficient_α_eV_Å": 0, "conduction_spin_splitting_meV": 0, "conduction_spin_splitting_coefficient_α_eV_Å": 0}, "structure": {"cell": {"a": 6.645, "b": 10.456, "c": 11.169, "alpha": 100.11, "beta": 105.71, "gamma": 105.48}, "sites": [["Mn", "2i", 0.2121, 0.1453, 0.3102], ["H", "2i", 0.0965, 0.3863, 0.3744], ["H", "2i", 0.3295, 0.7496, 0.526], ["H", "2i", 0.4194, 0.7362, 0.7709], ["B", "2i", 0.1746, 0.3368, 0.122], ["B", "2i", 0.36, 0.3235, 0.6042], ["C", "2i", 0.0827, 0.9085, 0.7348], ["C", "2i", 0.2039, 0.0298, 0.169], ["C", "2i", 0.2274, 0.0248, 0.4043], ["C", "2i", 0.2364, 0.3544, 0.3689], ["C", "2i", 0.3027, 0.3348, 0.2573], ["C", "2i", 0.3817, 0.3245, 0.4717], ["C", "2i", 0.4594, 0.7165, 0.5785], ["C", "2i", 0.4931, 0.2903, 0.2931], ["O", "2i", 0.2056, 0.961, 0.0774], ["O", "2i", 0.2367, 0.9507, 0.4689], ["O", "2i", 0.2723, 0.9404, 0.764], ["Br", "2i", 0.1025, 0.6308, 0.9114], ["Br", "2i", 0.1305, 0.3753, 0.6506], ["Br", "2i", 0.2895, 0.3071, 0.984], ["Br", "2i", 0.435, 0.7253, 0.2709]], "relaxed_in": "r²SCAN+rVV10", "starting_structure": "a measured one from the Crystallography Open Database"}, "ground_state": {"method": "r²SCAN+rVV10", "program": "dft", "energy_above_hull_meV_per_atom": 456, "magnetic_order": "none"}, "notes_on_the_results": {"notes": ["Without the coupling, neither edge is a threefold level that lies clear of the other bands, so no split-off energy is given.", "The remaining notes are on the crystal's structure and ground state.", "Its volume ends 5% smaller than in the measured structure from which it began. The calculation leaves out thermal and zero-point expansion."]}, "run_times": {"this_property": ["r²SCAN single point, 2 runs (42 atoms): 7 s (18 k-points) and 29 s (72 k-points) on 16 vCPUs.", "r²SCAN single point with band energies, 2 runs (42 atoms, 18 k-points): 24 s (bands at 14 k-points) and 25 s (bands at 80 k-points) on 16 vCPUs.", "r²SCAN+SOC single point with band energies (42 atoms, 18 k-points, with a search for the band edges over many further k-points): 48 s on 16 vCPUs (Intel Xeon).", "Together these used 35 vCPU-minutes."]}}